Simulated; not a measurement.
{"formula": "GdMoC2", "space_group": "Pnma", "property": "Bader charges", "method": {"name": "r²SCAN, with Bader's analysis of the density", "program": "our DFT code", "known_error": "In our tests on over 100 crystals, our DFT code's and VASP's mean charges of an element differed by 0.01 e in the median, and by about 0.3 e at most, in perchlorates, where our DFT code's match a calculation with all the electrons."}, "notes": ["A Bader charge is not an oxidation state: in a salt it's usually smaller, and in an alloy it also counts how the atoms share the space.", "Our own script averages the atoms' charges, and gives any maximum of the density on a bond between two like atoms of a non-metal or metalloid to those atoms.", "Electrons between the atoms, as in an electride, count as an atom's unless the density has a maximum there.", "The remaining notes are on the crystal's structure and ground state.", "r²SCAN can choose the wrong magnetic order in a metal."], "caution": "The crystal's structure or ground state is in some doubt; see the notes after the results.", "structure": {"cell": {"a": 5.732, "b": 3.438, "c": 10.771}, "sites": [["Gd", "4c", 0.0861, 0.25, 0.1383], ["Mo", "4c", 0.4052, 0.25, 0.8904], ["C", "4c", 0.157, 0.25, 0.7519], ["C", "4c", 0.2161, 0.25, 0.4795]], "relaxed_in": "r²SCAN", "starting_structure": "a calculated one from the Materials Project"}, "values": {"mean_charges_e": {"Gd": 1.69, "Mo": 1.42, "C": -1.55}, "mean_basin_volumes_Å3": {"Gd": 14.7, "Mo": 12.6, "C": 12.9}}, "ground_state": {"method": "r²SCAN", "program": "our DFT code", "energy_above_hull_meV_per_atom": 31, "magnetic_order": "antiferromagnetic", "kind_of_order_is_decided_in_this_method": false}, "notes_on_the_results": {"notes": ["The remaining notes are on the crystal's structure and ground state.", "The magnetic order is undecided, since the lowest states are too close to rank with confidence."]}, "run_times": {"this_property": ["Our DFT code, r²SCAN single point with Bader charges (16 atoms, 448 k-points, spin-polarised): 70 s on 16 vCPUs (AMD EPYC)."]}}